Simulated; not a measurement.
{"formula": "HoRh4B4", "space_group": "P4_2/nmc", "property": "orbital make-up of the electronic states", "method": {"name": "r²SCAN, with Löwdin's projections of the states", "program": "our DFT code", "known_error": "In our tests on 61 crystals, our DFT code and VASP agreed within 0.05 eV on a centre and 1 point on a share nine times in ten, but another choice of orbitals often changes a share by 10 to 60% of itself, and typically moves a centre by 0.1 eV, or by 0.3 for an early metal's d and 0.7 for a metal's p."}, "notes": ["Our DFT code projects the states on free atoms' orbitals, made orthogonal by Löwdin's method, and our own script averages over energy, so counts and shares are approximate.", "A shell's centre is the mean energy of the middle 80% of its filled states, over all its element's atoms, and its marks are the means around their 10% and 90% points. Its count includes its share of the bonds, so a formally empty shell has one too.", "Energies are from the Fermi level, and states are counted down to −12 eV, or −17 for Ho 5d and B 2p. A shell may have gaps between its marks, so its centre is a mean and needn't be a level. Weight in a distant band can pull a mark far out, and the centre too.", "Densities of states are of both spins, and are converged to about 5%, except beside narrow peaks and in dips. Those at the Fermi level are averaged over about 0.1 eV, so beside a steep edge they take in its tail.", "The rest of the states lies in shells that aren't named, such as most elements' outer s, or in no orbital, as between the atoms. Most metals' empty p shells aren't projected on, so their neighbours' counts and shares take in part of that weight.", "The d shell of Ho is wide enough to take in part of the neighbours' states, so its weight in the filled states and at the Fermi level can be too high.", "The remaining notes are on the crystal's structure and ground state.", "Ho is calculated as trivalent, with its 4f electrons held in the core, so their moment and levels are left out. Its PAW file is pslibrary's, regenerated with an added f projector that was set by agreement with VASP."], "structure": {"origin_choice": 2, "cell": {"a": 5.3, "c": 7.398}, "sites": [["Ho", "2a", 0.75, 0.25, 0.75], ["Rh", "8g", 0.25, 0.5015, 0.6041], ["B", "8g", 0.25, 0.0801, 0.8995]], "relaxed_in": "r²SCAN", "starting_structure": "a calculated one from the Materials Project"}, "values": {"filled_shells": {"Ho 5d": {"electrons_per_atom": 1.9, "centre_eV": -3.64, "lower_mark_eV": -8.8, "upper_mark_eV": -0.6}, "Rh 4d": {"electrons_per_atom": 8.1, "centre_eV": -3.61, "lower_mark_eV": -6.6, "upper_mark_eV": -1.3}, "B 2p": {"electrons_per_atom": 2.4, "centre_eV": -4.8, "lower_mark_eV": -8.0, "upper_mark_eV": -1.4}}, "states_at_the_fermi_level_per_eV_per_atom": 0.46, "mean_states_per_eV_per_atom_in_ranges_from_the_fermi_level": {"−1.5 to 0 eV": 0.41, "−0.3 to 0 eV": 0.44, "0 to 0.3 eV": 0.37, "0 to 1.5 eV": 0.4}, "shares_at_the_fermi_level_percent": {"Rh 4d": 53, "B 2p": 25, "Ho 5d": 14, "the rest": 9}, "states_at_the_fermi_level_per_eV_per_atom_of_its_element": {"Ho 5d": 0.56, "Rh 4d": 0.55, "B 2p": 0.27}}, "ground_state": {"method": "r²SCAN", "program": "our DFT code", "energy_above_hull_meV_per_atom": 16, "magnetic_order_without_4f_moments": "none"}, "notes_on_the_results": {"notes": ["Within 1.5 eV of the Fermi level the density of states, per eV and atom and averaged over about 0.1 eV, is highest (0.91) at the lower end of that range. Within 1.5 eV of the Fermi level it is lowest (0.18) at −0.90 eV."]}, "run_times": {"this_property": ["Our DFT code, r²SCAN single point with density of states (18 atoms, 245 k-points, 1,521-point k-mesh for the density of states): 30 s on 16 vCPUs (AMD EPYC)."]}}